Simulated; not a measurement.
{"formula": "NiPt2Zn", "space_group": "Pmmm", "property": "orbital make-up of the electronic states", "method": {"name": "r²SCAN, with Löwdin's projections of the states", "program": "our DFT code", "known_error": "In our tests on 61 crystals, our DFT code and VASP agreed within 0.05 eV on a centre and 1 point on a share nine times in ten, but another choice of orbitals often changes a share by 10 to 60% of itself, and typically moves a centre by 0.1 eV, or by 0.3 for an early metal's d and 0.7 for a metal's p."}, "notes": ["Our DFT code projects the states on free atoms' orbitals, made orthogonal by Löwdin's method, and our own script averages over energy, so counts and shares are approximate.", "A shell's centre is the mean energy of the middle 80% of its filled states, over all its element's atoms, and its marks are the means around their 10% and 90% points. Its count includes its share of the bonds, so a formally empty shell has one too.", "In our tests against measurement (in arXiv:1505.05245 and arXiv:2007.11150), r²SCAN put the d states of Zn and Cd 1.6 to 3.2 eV too high.", "Energies are from the Fermi level, and states are counted down to −12 eV, or −17 for Zn 3d. A shell may have gaps between its marks, so its centre is a mean and needn't be a level. Weight in a distant band can pull a mark far out, and the centre too.", "Densities of states are of both spins, and are converged to about 5%, except beside narrow peaks and in dips. Those at the Fermi level are averaged over about 0.1 eV, so beside a steep edge they take in its tail.", "The rest of the states lies in shells that aren't named, such as most elements' outer s, or in no orbital, as between the atoms. Most metals' empty p shells aren't projected on, so their neighbours' counts and shares take in part of that weight.", "These states are calculated without spin–orbit coupling, which would split Pt 5d.", "The remaining notes are on the crystal's structure and ground state.", "r²SCAN can give a metal moments that are too large, or that the real one lacks, and can choose the wrong order."], "caution": "The crystal's structure or ground state is in some doubt; see the notes after the results.", "values": {"filled_shells": {"Ni 3d": {"electrons_per_atom": 8.7, "centre_eV": -2.05, "lower_mark_eV": -4.4, "upper_mark_eV": -0.6}, "Pt 5d": {"electrons_per_atom": 9.2, "centre_eV": -3.43, "lower_mark_eV": -5.9, "upper_mark_eV": -1.2}, "Zn 3d": {"electrons_per_atom": 10.0, "centre_eV": -7.31, "lower_mark_eV": -7.7, "upper_mark_eV": -6.0}}, "states_at_the_fermi_level_per_eV_per_atom": 0.41, "mean_states_per_eV_per_atom_in_ranges_from_the_fermi_level": {"−1.5 to 0 eV": 1.11, "−0.3 to 0 eV": 0.5, "0 to 0.3 eV": 0.65, "0 to 1.5 eV": 0.4}, "shares_at_the_fermi_level_percent": {"Ni 3d": 46, "Pt 5d": 33, "the rest": 21}, "states_at_the_fermi_level_per_eV_per_atom_of_its_element": {"Ni 3d": 0.76, "Pt 5d": 0.27, "Zn 3d": 0.008}}, "structure": {"cell": {"a": 2.793, "b": 3.543, "c": 5.531}, "sites": [["Ni", "1a", 0, 0, 0], ["Pt", "2t", 0.5, 0.5, 0.2458], ["Zn", "1c", 0, 0, 0.5]], "relaxed_in": "r²SCAN", "starting_structure": "a calculated one from the Alexandria database"}, "ground_state": {"method": "r²SCAN", "program": "our DFT code", "energy_above_hull_meV_per_atom": 22, "magnetic_order": "antiferromagnetic", "kind_of_order_is_decided_in_this_method": false}, "notes_on_the_results": {"notes": ["Within 1.5 eV of the Fermi level the density of states, per eV and atom and averaged over about 0.1 eV, is highest (1.62) at −0.80 eV. Within 1.5 eV of the Fermi level it is lowest (0.22) at +1.30 eV.", "The remaining notes are on the crystal's structure and ground state.", "Another structure of this formula, one from Alexandria in space group Cmmm, lies 16 meV per atom below the crystal.", "The magnetic order is undecided, since the lowest states are too close to rank with confidence."]}, "run_times": {"this_property": ["Our DFT code, r²SCAN single point with density of states (8 atoms, 448 k-points, 2,700-point k-mesh for the density of states, spin-polarised): 28 s on 16 vCPUs (Intel Xeon)."]}}